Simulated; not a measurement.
{"formula": "LiTaO2", "space_group": "P6_3/mmc", "property": "shifts of the vibrations at Γ with pressure", "method": {"name": "harmonic modes at Γ, from force constants by perturbation theory in r²SCAN, in cells with 2% less and more volume, with the shape and atoms relaxed", "program": "The DFT code, with our own scripts for the modes and their slopes", "known_error": "In our tests on 14 insulators without moments, half of 62 measured slopes, all under 10 cm⁻¹ per GPa, were met within 0.4, and nine in ten within 1.1."}, "notes": ["A Grüneisen parameter is −d ln ν/d ln V, and a slope is that times the frequency over the bulk modulus, both at zero pressure and 0 K.", "In our tests, two codes' Grüneisen parameters differed by up to 0.15 for lines above 170 cm⁻¹, and mostly by up to 0.4 for those from 90 to 150, and none under 90 was compared. For a line near 90 cm⁻¹ that pressure softens fast, they were −5.9 and −4.4.", "Polar modes are taken at their transverse frequencies.", "The values leave out spin–orbit coupling.", "The remaining notes are on the crystal's structure and ground state.", "The gap in r²SCAN is typically 20 to 30% too narrow, by our tests.", "With spin–orbit coupling a gap in r²SCAN is usually too narrow, so it needn't be nearer the real one than the gap without."], "structure": {"cell": {"a": 2.891, "c": 10.48}, "sites": [["Li", "2a", 0, 0, 0], ["Ta", "2c", "1/3", "2/3", 0.25], ["O", "4f", "1/3", "2/3", 0.6227]], "relaxed_in": "r²SCAN", "starting_structure": "a calculated one from the Alexandria database"}, "values": {"highest_mode_slope_cm-1_per_GPa": 4.2, "highest_mode_gruneisen_parameter": 1.01, "least_gruneisen_parameter_of_modes_from_50_cm-1": 0.66, "modes": [{"frequency_cm-1": 54, "symmetry": "E2g", "allowed_in": "Raman", "gruneisen_parameter": 3.8, "slope_cm-1_per_GPa": 1.2, "kinetic_energy_and_motion": "Ta 87%"}, {"frequency_cm-1": 110, "symmetry": "B1g", "allowed_in": "neither Raman nor infrared", "gruneisen_parameter": 2.0, "slope_cm-1_per_GPa": 1.3, "kinetic_energy_and_motion": "Ta 88%"}, {"frequency_cm-1": 221, "symmetry": "E2u", "allowed_in": "neither Raman nor infrared", "gruneisen_parameter": 4.42, "slope_cm-1_per_GPa": 5.9, "kinetic_energy_and_motion": "Li 98%; stretches Li–O"}, {"frequency_cm-1": 225, "symmetry": "E1u", "allowed_in": "infrared", "gruneisen_parameter": 4.5, "slope_cm-1_per_GPa": 6.1, "kinetic_energy_and_motion": "Li 95%; stretches Li–O"}, {"frequency_cm-1": 415, "symmetry": "A2u", "allowed_in": "infrared", "gruneisen_parameter": 2.93, "slope_cm-1_per_GPa": 7.4, "kinetic_energy_and_motion": "Li 91%; stretches Li–O"}, {"frequency_cm-1": 417, "symmetry": "E1u", "allowed_in": "infrared", "gruneisen_parameter": 1.32, "slope_cm-1_per_GPa": 3.3, "kinetic_energy_and_motion": "O 85%; stretches Ta–O"}, {"frequency_cm-1": 421, "symmetry": "E2u", "allowed_in": "neither Raman nor infrared", "gruneisen_parameter": 1.21, "slope_cm-1_per_GPa": 3.1, "kinetic_energy_and_motion": "O 98%; stretches Ta–O"}, {"frequency_cm-1": 422, "symmetry": "E2g", "allowed_in": "Raman", "gruneisen_parameter": 1.26, "slope_cm-1_per_GPa": 3.2, "kinetic_energy_and_motion": "O 87%; stretches Ta–O"}, {"frequency_cm-1": 426, "symmetry": "E1g", "allowed_in": "Raman", "gruneisen_parameter": 1.14, "slope_cm-1_per_GPa": 2.9, "kinetic_energy_and_motion": "O 100%; stretches Ta–O"}, {"frequency_cm-1": 501, "symmetry": "B2u", "allowed_in": "neither Raman nor infrared", "gruneisen_parameter": 0.96, "slope_cm-1_per_GPa": 2.9, "kinetic_energy_and_motion": "Li 67%, O 33%"}, {"frequency_cm-1": 595, "symmetry": "A2u", "allowed_in": "infrared", "gruneisen_parameter": 0.66, "slope_cm-1_per_GPa": 2.4, "kinetic_energy_and_motion": "O 77%, Ta 17%; stretches Ta–O"}, {"frequency_cm-1": 647, "symmetry": "A1g", "allowed_in": "Raman", "gruneisen_parameter": 0.81, "slope_cm-1_per_GPa": 3.2, "kinetic_energy_and_motion": "O 100%; stretches Ta–O"}, {"frequency_cm-1": 692, "symmetry": "B1g", "allowed_in": "neither Raman nor infrared", "gruneisen_parameter": 0.81, "slope_cm-1_per_GPa": 3.4, "kinetic_energy_and_motion": "O 88%; stretches Ta–O"}, {"frequency_cm-1": 694, "symmetry": "B2u", "allowed_in": "neither Raman nor infrared", "gruneisen_parameter": 1.01, "slope_cm-1_per_GPa": 4.2, "kinetic_energy_and_motion": "O 67%, Li 33%; stretches Li–O"}], "bulk_modulus_GPa": 165, "percent_change_of_axes_for_1_percent_of_volume": {"a": 0.23, "c": 0.54}}, "ground_state": {"method": "r²SCAN", "program": "dft", "energy_above_hull_meV_per_atom": 0, "magnetic_order": "none"}, "notes_on_the_results": {"notes": ["A separate calculation of its harmonic spectrum, by frozen waves, found no imaginary mode at its own wavevectors."]}, "run_times": {"this_property": ["r²SCAN relaxation in a fixed cell, 3 runs (8 atoms, 676 k-points): from 7 s to 8 s (both of those: 3 steps) on 4 vCPUs (Intel Xeon), summing to 23 s.", "r²SCAN relaxation in a fixed cell, 2 runs (8 atoms, 676 k-points, 1 step): 6 to 7 s each on 4 vCPUs (AMD EPYC).", "r²SCAN DFPT Γ-point phonons with their ground state, 3 runs (8 atoms, 243 k-points): 14 s each on 16 vCPUs, summing to 42 s.", "Together these used 14 vCPU-minutes."]}}